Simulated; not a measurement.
{"material": "amorphous In₈₀Sn₂₀ oxide", "family": "amorphous oxide semiconductors", "design": {"base": "In", "second": "Sn", "second_percent": 20, "third": null, "third_percent": 0, "fourth": null, "fourth_percent": 0}, "nominal_atomic_percent": {"In": 30.77, "O": 61.54, "Sn": 7.69}, "method": "One cell of this glass, which learned potentials quenched from the melt and DFT then relaxed. One cell's values scatter about the glass's. Springs kept the hot anions from pairing. So fast a quench leaves more disorder than a real glass has, and the composition may really crystallise or unmix. VASP then calculated the cells in r²SCAN+rVV10 at one k-point, without spin. A cell counts as relaxed if no force is over 0.15 eV/Å. A learned potential proposes how the ions follow a strain or a field, and directions in which it slides are pinned. That can leave one cell's modulus a fifth too high. The moduli are Voigt's averages, an upper bound. Neighbours are counted within 1.32 times the cation's usual distance to its three nearest anions, and their means are over the cations. The mean bond length averages each kind of bond's median. The formation energy is from the elements' crystals and molecules, whose runs had their own cutoff and k-meshes, with no correction. The electrons' responses are plain r²SCAN's. ε∞ is from our DFT code, by perturbation theory on a 3×3×3 mesh, with the cells as VASP had relaxed them. The ions' part of κ is VASP's, with Born charges from a finite field at one k-point. The spectrum is VASP's, of independent electrons on a 3×3×3 mesh, with the empty bands raised by HSE06's shift. Tauc's line is fitted where α is 30,000 to 200,000 per cm, and no gap is given where it ends well below the cells' lowest transitions. The index is at 633 nm, from our DFT code's ε∞, with that spectrum's dispersion.", "check_against_measurements": {"summary": "Against measurements on dense films and bulk glasses of oxides and oxynitrides, this method's mean error, and its root-mean-square error in a change, were: density 1% low and 5% (45 cases); Young's modulus 18% low and 21% (29 cases); index 1% high and 3% (34 cases); dielectric constant κ 3% low and 37% (76 cases); Tauc gap 13% low and 23% (31 cases, and 1 with no value). Over amorphous materials of all sorts, they were 1% high and 2% for 50 bond lengths, and 1% high and 13% for 53 coordination numbers. No formation energy or thermal conductivity was compared. Those cases had ε∞ from VASP's finite field at one k-point, so the index and κ with our DFT code's ε∞ haven't been compared with measurements.", "properties": {"density": {"bar": "met", "least_change_taken_as_resolved": "12%"}, "Young's modulus": {"bar": "missed, with an error in a change of 21% (23% among films), against a bar of 11% and 64% for predicting no change", "least_change_taken_as_resolved": "26%"}, "refractive index": {"bar": "missed, with an error in a change of 4.1% among films, against a bar of 3.5% and 19% for predicting no change", "least_change_taken_as_resolved": "7%"}, "dielectric constant κ": {"bar": "missed, with an error in a change of 37% (45% among films), against a bar of 15% and 90% for predicting no change", "least_change_taken_as_resolved": "57%"}, "mean bond length": {"bar": "missed, with an error in a change of 2.7% among films, against a bar of 2% and 22% for predicting no change", "least_change_taken_as_resolved": "4%"}, "mean coordination number": {"bar": "missed, with an error in a change of 13% (15% among films), against a bar of 10% and 69% for predicting no change", "least_change_taken_as_resolved": "17%"}}}, "atoms_in_the_cell": {"In": 30, "O": 59, "Sn": 7}, "density_g_per_cm3": 6.769, "youngs_modulus_gpa": 96.709, "mean_coordination": 5.568, "mean_bond_length_angstrom": 2.136, "formation_energy_ev_per_atom": -1.769, "static_dielectric_constant": 18.214, "refractive_index": 2.193, "bulk_modulus_gpa": 96.951, "shear_modulus_gpa": 36.255, "electronic_dielectric_constant": 4.463, "hse06_gap_between_levels_at_gamma_ev": 2.045, "failures": [], "structure_from_the_learned_potential": {"cubic_cell_side_angstrom": 10.86, "positions_angstrom": {"In": [[2.684, 1.634, 2.253], [0.669, 0.812, 5.432], [7.741, 7.22, 8.333], [4.713, 4.339, 2.114], [6.128, 8.769, 5.191], [7.586, 2.697, 1.931], [4.779, 1.465, 5.326], [2.782, 10.134, 7.516], [6.283, 9.974, 8.281], [2.004, 4.378, 10.673], [8.77, 10.69, 3.113], [9.782, 8.267, 5.639], [9.783, 5.133, 0.479], [10.42, 3.101, 3.332], [3.664, 10.166, 10.409], [0.823, 9.97, 1.282], [10.286, 4.761, 7.497], [1.891, 2.321, 8.189], [7.962, 0.738, 5.943], [0.294, 6.649, 3.247], [4.811, 2.198, 10.025], [10.229, 10.017, 8.571], [6.131, 7.621, 0.379], [1.917, 7.151, 6.936], [8.056, 1.665, 9.169], [4.298, 5.47, 8.258], [7.027, 4.69, 10.14], [2.14, 4.076, 5.051], [5.328, 10.637, 2.269], [3.317, 7.455, 1.728]], "O": [[3.304, 0.946, 8.83], [9.547, 1.642, 1.991], [2.525, 6.429, 8.83], [0.498, 4.809, 4.023], [0.126, 6.465, 6.288], [0.643, 3.134, 9.601], [4.684, 9.0, 1.011], [7.981, 6.251, 0.414], [3.318, 5.706, 6.314], [3.99, 3.311, 5.718], [4.326, 9.278, 8.72], [1.3, 1.005, 0.666], [1.269, 8.773, 8.355], [6.451, 8.22, 7.139], [6.432, 3.187, 8.783], [2.841, 0.339, 5.624], [9.397, 8.322, 7.632], [9.01, 2.791, 7.604], [6.031, 3.41, 0.708], [9.212, 7.08, 3.988], [8.753, 4.347, 2.655], [3.491, 3.718, 9.195], [8.68, 3.253, 10.786], [1.393, 2.226, 3.958], [9.674, 0.641, 10.054], [0.788, 0.514, 7.526], [0.575, 9.53, 5.106], [2.215, 10.471, 2.77], [4.949, 6.264, 1.405], [5.849, 10.725, 6.195], [7.347, 8.812, 1.832], [6.246, 4.278, 3.657], [10.008, 9.393, 2.207], [6.239, 6.724, 4.533], [10.461, 8.83, 10.418], [1.002, 3.502, 6.74], [3.504, 5.114, 3.65], [8.291, 10.849, 7.825], [4.643, 9.326, 3.816], [6.272, 0.656, 9.719], [3.182, 8.555, 6.113], [2.04, 7.756, 3.329], [9.605, 1.282, 4.662], [5.828, 6.286, 9.467], [4.21, 0.85, 0.751], [7.048, 0.857, 2.716], [1.965, 6.246, 0.642], [10.793, 5.807, 9.548], [7.552, 8.589, 9.938], [3.19, 3.346, 1.159], [10.372, 6.912, 1.367], [4.497, 1.52, 3.296], [2.19, 8.815, 0.245], [8.162, 9.667, 4.904], [0.3, 3.757, 1.272], [8.318, 5.25, 8.372], [8.607, 4.746, 5.682], [6.725, 2.372, 5.793], [5.889, 5.158, 6.838]], "Sn": [[2.632, 9.426, 4.406], [4.903, 5.151, 5.093], [7.378, 3.83, 7.007], [1.137, 7.415, 9.978], [10.543, 2.099, 0.212], [7.86, 5.57, 4.042], [8.933, 8.258, 0.788]]}}, "structure_relaxed_by_dft": {"cubic_cell_side_angstrom": 10.859, "positions_angstrom": {"In": [[2.694, 1.632, 2.25], [0.68, 0.825, 5.435], [7.74, 7.212, 8.322], [4.715, 4.313, 2.123], [6.125, 8.78, 5.191], [7.593, 2.684, 1.91], [4.784, 1.475, 5.319], [2.795, 10.137, 7.513], [6.291, 9.963, 8.298], [2.009, 4.385, 10.673], [8.803, 10.714, 3.138], [9.784, 8.259, 5.639], [9.774, 5.135, 0.486], [10.427, 3.107, 3.326], [3.655, 10.144, 10.415], [0.813, 9.977, 1.278], [10.299, 4.755, 7.525], [1.906, 2.326, 8.177], [7.956, 0.733, 5.949], [0.293, 6.654, 3.235], [4.811, 2.182, 10.026], [10.23, 10.018, 8.563], [6.118, 7.605, 0.366], [1.913, 7.154, 6.949], [8.059, 1.665, 9.173], [4.295, 5.458, 8.254], [7.015, 4.684, 10.134], [2.138, 4.092, 5.047], [5.344, 10.622, 2.261], [3.32, 7.429, 1.747]], "O": [[3.308, 0.945, 8.834], [9.566, 1.639, 1.989], [2.519, 6.412, 8.849], [0.5, 4.816, 4.009], [0.122, 6.454, 6.299], [0.648, 3.139, 9.585], [4.675, 8.978, 1.018], [7.963, 6.246, 0.418], [3.319, 5.721, 6.314], [3.982, 3.317, 5.724], [4.331, 9.27, 8.722], [1.312, 1.009, 0.652], [1.276, 8.778, 8.363], [6.448, 8.214, 7.134], [6.423, 3.18, 8.774], [2.847, 0.342, 5.62], [9.389, 8.328, 7.626], [9.021, 2.794, 7.611], [6.03, 3.396, 0.702], [9.209, 7.082, 3.984], [8.749, 4.346, 2.642], [3.494, 3.71, 9.195], [8.68, 3.243, 10.777], [1.399, 2.232, 3.957], [9.683, 0.635, 10.054], [0.791, 0.518, 7.525], [0.566, 9.54, 5.096], [2.191, 10.483, 2.779], [4.941, 6.232, 1.386], [5.842, 10.729, 6.21], [7.317, 8.794, 1.826], [6.243, 4.276, 3.664], [9.989, 9.4, 2.193], [6.242, 6.735, 4.534], [10.444, 8.824, 10.405], [1.006, 3.509, 6.737], [3.504, 5.132, 3.644], [8.294, 10.851, 7.831], [4.636, 9.336, 3.818], [6.282, 0.653, 9.731], [3.178, 8.555, 6.112], [2.036, 7.763, 3.334], [9.609, 1.296, 4.673], [5.82, 6.282, 9.458], [4.215, 0.835, 0.754], [7.063, 0.847, 2.701], [1.945, 6.246, 0.664], [10.779, 5.809, 9.55], [7.542, 8.594, 9.926], [3.189, 3.341, 1.153], [10.35, 6.92, 1.366], [4.514, 1.534, 3.284], [2.178, 8.809, 0.26], [8.163, 9.668, 4.901], [0.305, 3.76, 1.267], [8.321, 5.245, 8.379], [8.6, 4.758, 5.676], [6.729, 2.375, 5.792], [5.893, 5.158, 6.838]], "Sn": [[2.628, 9.429, 4.405], [4.903, 5.162, 5.095], [7.386, 3.829, 7.006], [1.13, 7.416, 9.986], [10.553, 2.102, 0.2], [7.859, 5.571, 4.032], [8.914, 8.268, 0.785]]}}, "run_times": ["melt and quench on the learned potential PET-MAD-S 1.6, 3 runs (99 atoms): 3,208 to 3,982 s each on 16 vCPUs (AMD EPYC, Intel Xeon).", "r²SCAN response to a field in our DFT code, 4 runs (96 to 99 atoms): 30 to 31 s each on one H100."]}